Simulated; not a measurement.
{"material": "amorphous TaYO₄ on monolayer WSe₂", "family": "amorphous insulators on monolayer channels", "design": {"channel": "WSe2", "host": "Y", "guest": "Ta", "share": 0.5, "nitrogen": 0}, "what": "band alignment of amorphous TaYO₄ and monolayer WSe₂, as the mean of 16 stacks", "method": "A stack is periodic, with one perfect trigonal prismatic sheet of 12 formula units between the two faces of a film of the insulator. The film was melted and quenched alone by the learned potential PET-MAD, with every mass set to 25 u, and four hydrogens on each face, which extra anions balance (two H₂O in an oxide). Restraints kept it within 21 Å, the anions apart, and each hydrogen on an anion near its face. That potential, with D3's dispersion, laid the sheet on the film and set the stack's height. Then r²SCAN+rVV10 relaxed its atoms for up to about eight steps at Γ, and r²SCAN at one other k-point lined up the sheet and the film's middle by the potentials at their atoms. The insulator's edges are medians over 6 cells of the glass alone, which PET-MAD quenched and r²SCAN relaxed. They are from PBE0 with 1/ε∞ of exact exchange, in one snapshot of PET-MAD's zero-point and 300 K vibrations. The sheet is cut from the 2H crystal, as r²SCAN+rVV10 relaxes that. Its edges are the free sheet's in HSE06, each moved as spin–orbit coupling moves r²SCAN's. The code is our DFT code, but for the crystal, the spin–orbit shifts and the glass's ε∞, which are VASP's. The optical permittivity is from r²SCAN in VASP.", "check_against_measurements": {"summary": "This method failed its check, against 20 barriers for holes by photoemission on MoS₂ and WS₂ of one or more layers. A change of insulator was 1.31 eV off (root mean square), where 0.5 was allowed and predicting no change gives 1.28. The values were 1.0 eV off, and the worst, one each of TiO₂ and ZnO, 2.5 eV. Three changes of channel on silica were 0.95 eV off, against 0.57. Six conduction edges by internal photoemission were from 0.4 eV too low to 1.4 eV too high. These figures are from before hydrogen was tethered to the anions in the melt. The channel's gap, which the barrier for electrons subtracts, is unchecked, as are the density, the permittivity and the bonds.", "properties": {}}, "caveats": ["The barriers rest on the dipoles of the film's faces, which the potential and the assumed amount of hydrogen set, and the standard errors leave that out. The potential feels no long-range field, and nothing keeps a film unpolarised. So a stack's barriers are for the film's middle, between faces whose own can differ by 2 eV. An insulator that is grown on a sheet may meet it quite differently, and its screening of the sheet's gap isn't included.", "A stack has a gap if r²SCAN gives it over 0.3 eV at its one k-point. The others are averaged in, and the mean is unsound if they are the majority.", "By our own rule, a cell is partly crystallised if its cations' strongest Bragg peak is over half a perfect crystal's. Glassy ones have 0.15 to 0.4 of it, and some lie between.", "The hybrid's gaps of these glasses can miss those of real films by about 2 eV either way. Silica's is 9.9 eV against a measured 8.9 (Afanas'ev and Stesmans, 2000).", "The quick quench leaves defects in some films, such as molecules of water, or silicon with under four anions."], "percent_of_stacks_with_a_gap": 100.0, "channel_gap_ev": 1.763, "values": {"electron_barrier_ev": 1.547, "hole_barrier_ev": 2.622, "insulator_gap_ev": 5.933, "density_g_cm3": 6.546, "optical_permittivity": 3.909}, "standard_errors_of_sampling": {"electron_barrier_ev": 0.125, "hole_barrier_ev": 0.1, "insulator_gap_ev": 0.106, "density_g_cm3": 0.096, "optical_permittivity": 0.069}, "standard_deviation_between_stacks_ev": 0.316, "with_the_glass_edges_from": {"r2scan": {"electron_barrier_ev": 0.816, "hole_barrier_ev": 1.665}, "hse06": {"electron_barrier_ev": 1.191, "hole_barrier_ev": 2.354}, "dielectric_dependent_pbe0_at_rest": {"electron_barrier_ev": 1.617, "hole_barrier_ev": 2.788}}, "partly_crystallised_but_counted_with_the_rest": {"stacks": "0 of 16", "cells_of_the_glass": "0 of 6"}, "estimate_for_four_sheets": {"how": "No such stack was calculated. Four free sheets' edges are placed by the potentials at their outermost sheet's atoms, in the monolayer's line-up. They are from a 6×6 k-mesh, which can widen the gap by about 0.1 eV.", "electron_barrier_ev": 1.663, "hole_barrier_ev": 2.679, "channel_gap_ev": 1.59}, "definitions": "The barrier for holes is the channel's valence edge less the insulator's, and that for electrons is the insulator's conduction edge less the channel's. By our own rule, the glass's valence edge passes over one filled level for every 20 anions, which in oxides usually puts it 0.2 to 0.7 eV under the highest, and with nitrogen can put it further. Its conduction edge passes over up to as many empty levels that are spread over fewer than ten atoms.", "run_times": ["r²SCAN and HSE06 on the channel in our DFT code, 2 runs (3 to 12 atoms): 24 to 45 s each on 16 vCPUs (AMD EPYC, Intel Xeon).", "melt, quench and vibrations of the glass with PET-MAD, 6 runs (96 atoms): 1,339 to 1,531 s each on 4 vCPUs (AMD EPYC).", "r²SCAN relaxation of the glass in our DFT code, 6 runs (96 atoms): 94 to 526 s each on 16 vCPUs (AMD EPYC, Intel Xeon).", "levels of the glass in our DFT code, once with HSE06 and twice with dielectric-dependent PBE0, 6 runs (96 atoms): 187 to 313 s each on 16 vCPUs (AMD EPYC, Intel Xeon).", "melt and quench of the film with PET-MAD, 16 runs (126 atoms): 1,295 to 3,818 s each on 4 vCPUs (AMD EPYC).", "relaxation of the sheet on the film with PET-MAD and D3, 16 runs (162 atoms): 469 to 949 s each on 4 vCPUs (AMD EPYC).", "r²SCAN+rVV10 relaxation of the stack in our DFT code, 16 runs (162 atoms): 74 to 158 s each on 16 vCPUs (AMD EPYC)."]}